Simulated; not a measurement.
{"formula": "SrC2O2N2", "space_group": "R3c", "property": "point defect", "of": {"defect": "O vacancy", "site": ["O", "18b", 0.1704, 0.4175, 0.5421]}, "method": {"name": "DD-RSH-CAM supercell at one k-point, with the atoms held where r²SCAN left them after a search in PBEsol, and corrected for its size", "program": "VASP 6.6.1, with our DFT code for the band gap and the permittivities, and pydefect 0.10.1 for the correction", "known_error": "Seven anion vacancies' levels were 0.2 eV from measured ones on average."}, "notes": ["The remaining notes are on the crystal's structure and ground state.", "The gap in r²SCAN is typically 20 to 30% too narrow, by our tests."], "caution": "Some of these results are doubtful; see the notes after them.", "values": {"host_band_gap_eV": 7.28, "stable_charges": [2, 1, 0, -2], "further_charges_may_be_stable": true, "transition_levels": [{"charges": "+2/+1", "above_valence_band_eV": 1.24, "below_conduction_band_eV": 6.04}, {"charges": "+1/0", "above_valence_band_eV": 3.17, "below_conduction_band_eV": 4.11}, {"charges": "0/-2", "above_valence_band_eV": 6.25, "below_conduction_band_eV": 1.04}]}, "structure": {"cell": {"a": 11.914, "c": 12.56}, "sites": [["Sr", "18b", 0.0049, 0.3573, 0], ["C", "18b", 0.1204, 0.022, 0.1416], ["C", "18b", 0.1263, 0.0423, 0.8811], ["O", "18b", 0.141, 0.4278, 0.8132], ["O", "18b", 0.1704, 0.4175, 0.5421], ["N", "18b", 0.023, 0.1247, 0.6405], ["N", "18b", 0.0442, 0.1306, 0.3827]], "relaxed_in": "r²SCAN", "starting_structure": "a measured one from the Crystallography Open Database"}, "ground_state": {"method": "r²SCAN", "program": "our DFT code", "energy_above_hull_meV_per_atom": 0, "magnetic_order": "none"}, "notes_on_the_results": {"notes": ["Charges from +2 to −2 were calculated, in a supercell of 84 atoms whose images lie 10.8 Å apart. There, at one mean-value k-point, away from Γ, VASP relaxed ten defect structures with PBEsol, and then, with r²SCAN, the best at each charge that the defect held. A relaxation stops, often at its first step in the second functional, once it is predicted to gain under 4 meV more in the first or 8 meV in the second, and that gain is counted. One that runs out of steps may have up to 50 meV left. The size correction (after Kumagai and Oba) uses a static permittivity of 8.8 to 8.9 by axis. Of two sites it is on the one that is lowest at a charge of +2, by 0.29 eV in PBEsol. Its other charges were started only there, and on another site its levels may differ.", "VASP then ran DD-RSH-CAM on five of the defect's structures and on the perfect cell, with the atoms held. Those are the states that were stable in r²SCAN or might become so, and the hybrid hasn't tested any other charge. The valence-band top is the perfect cell's highest level, moved by r²SCAN's step from its k-point to the true top, and the gap of 7.3 eV is DD-RSH-CAM's by our DFT code. DD-RSH-CAM's share of exact exchange falls from 100% at short range to 33% at long range, which is the inverse of the crystal's electronic permittivity, and is half way between at 0.3 Å.", "As the Fermi level rises through the gap, the defect's charge goes from +2 to +1, then 0, then −2. (+2/+1) lies 1.24 eV above the valence-band top and 6.04 eV below the conduction-band bottom. (+1/0) lies 3.17 eV above the valence-band top and 4.11 eV below the conduction-band bottom. (0/−2) lies 6.25 eV above the valence-band top and 1.04 eV below the conduction-band bottom. It takes more than one electron at once (negative U), and there the charge −1 lies 0.10 eV higher.", "Counting from the valence-band top, the study from r²SCAN's energies, in HSE06's gap of 5.4 eV, has (+2/+1) at 0.53 eV; (+1/0) at 2.08 eV; (0/−1) at 4.83 eV; (−1/−2) at 5.06 eV. That puts (+2/+1) 4.85 eV, (+1/0) 3.30 eV, (0/−1) 0.55 eV and (−1/−2) 0.32 eV below HSE06's conduction-band bottom.", "At a charge of +2, its nearest C (at first 1.29 Å away) moves about 0.3 Å outwards. At a charge of +1, with one unpaired electron and 68% of the atoms' spin on one C, its nearest C (at first 1.29 Å away) moves about 0.1 Å outwards. At a charge of 0, its nearest C (at first 1.29 Å away) moves about 0.15 Å inwards. At a charge of −2, its nearest C (at first 1.29 Å away) moves about 0.3 Å outwards.", "At a charge of +2, DD-RSH-CAM leaves a force of 2.0 eV/Å, net of any in the perfect cell, on an atom, so that state might gain up to some tenths of an eV by relaxing.", "The study in r²SCAN has these doubts, which the hybrid hasn't tested. With the Fermi level at the conduction-band bottom, N on O's site and a distant vacancy of N together cost 1.6 eV less, so there this vacancy may turn into such a pair.", "In the study in r²SCAN, the last hole at a charge of +2 is bound hardly more deeply, if at all, than one that traps itself in the perfect crystal, which gains 0.55 eV with its self-interaction avoided. So it may belong or pass to the host, and that charge may not be stable. In the study in r²SCAN, the last electron at a charge of −2 is bound hardly more deeply, if at all, than one that traps itself in the perfect crystal, which gains 0.60 eV with its self-interaction avoided. So it may belong or pass to the host, and that charge may not be stable. In our tests on nine oxides of Zn, Cd or main-group metals, DD-RSH-CAM's gap was always wider than the measured one, by 0.7 eV on average. So this gap may be too wide, and levels may lie nearer one edge or both than is given."]}, "run_times": {"this_property": ["Our DFT code, r²SCAN DFPT permittivity and Born charges with their ground state (42 atoms, 3×3×3 k-mesh, further k-points of its own for the field's response): 27 s on 16 vCPUs (AMD EPYC).", "Our DFT code, RPA@r²SCAN dielectric matrix at one q-point with its ground state (42 atoms, 1 k-point, 2,147 empty bands, 100 eV screening cutoff): 67 s on 16 vCPUs (AMD EPYC).", "Our DFT code, DD-RSH-CAM single point (42 atoms, 3×3×3 k-mesh): 2.0 min on 16 vCPUs (AMD EPYC).", "Our DFT code, DD-RSH-CAM's screened stand-in single point with band energies (42 atoms, 3×3×3 k-mesh, bands at 1 k-point): 3.0 min on 16 vCPUs (AMD EPYC).", "Our DFT code, r²SCAN single point (42 atoms, 3×3×3 k-mesh): 23 s on 4 vCPUs (Intel Xeon 6975P-C).", "Our DFT code, HSE06 single point with band energies (42 atoms, 3×3×3 k-mesh, bands at 1 k-point): 2.4 min on 16 vCPUs (AMD EPYC).", "Our DFT code, r²SCAN single point with band energies (42 atoms, 54 k-points, bands at 4 k-points): 15 s on 16 vCPUs (AMD EPYC).", "Our DFT code, r²SCAN DFPT Γ-point phonons, permittivity and Born charges with their ground state (42 atoms, 3×3×3 k-mesh, further k-points of its own for the field's response): 3.0 min on 16 vCPUs (AMD EPYC).", "pydefect, finite-size charge corrections, 17 runs: 2 to 3 s each on 4 vCPUs, summing to 39 s.", "Its runs, timed or not, include those on the perfect crystal, and the semilocal search for the defect's structures."]}}